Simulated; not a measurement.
{"formula": "Pd2AgTl", "space_group": "P4/mmm", "property": "orbital make-up of the electronic states", "method": {"name": "r²SCAN, with Löwdin's projections of the states", "program": "our DFT code", "known_error": "In our tests on 61 crystals, our DFT code and VASP agreed within 0.05 eV on a centre and 1 point on a share nine times in ten, but another choice of orbitals often changes a share by 10 to 60% of itself, and typically moves a centre by 0.1 eV, or by 0.3 for an early metal's d and 0.7 for a metal's p."}, "notes": ["Our DFT code projects the states on free atoms' orbitals, made orthogonal by Löwdin's method, and our own script averages over energy, so counts and shares are approximate.", "A shell's centre is the mean energy of the middle 80% of its filled states, over all its element's atoms, and its marks are the means around their 10% and 90% points. Its count includes its share of the bonds, so a formally empty shell has one too.", "Energies are from the Fermi level, and states are counted down to −12 eV, or −17 for Tl 6s and Tl 6p. A shell may have gaps between its marks, so its centre is a mean and needn't be a level. Weight in a distant band can pull a mark far out, and the centre too.", "Densities of states are of both spins, and are converged to about 5%, except beside narrow peaks and in dips. Those at the Fermi level are averaged over about 0.1 eV, so beside a steep edge they take in its tail.", "The rest of the states lies in shells that aren't named, such as most elements' outer s, or in no orbital, as between the atoms. Most metals' empty p shells aren't projected on, so their neighbours' counts and shares take in part of that weight.", "These states are calculated without spin–orbit coupling, which would split Tl 6p."], "values": {"filled_shells": {"Pd 4d": {"electrons_per_atom": 9.4, "centre_eV": -2.55, "lower_mark_eV": -4.4, "upper_mark_eV": -1.4}, "Ag 4d": {"electrons_per_atom": 9.8, "centre_eV": -4.74, "lower_mark_eV": -5.4, "upper_mark_eV": -2.7}, "Tl 6s": {"electrons_per_atom": 1.4, "centre_eV": -6.95, "lower_mark_eV": -8.8, "upper_mark_eV": -1.2}, "Tl 6p": {"electrons_per_atom": 1.9, "centre_eV": -3.68, "lower_mark_eV": -6.1, "upper_mark_eV": -0.9}}, "states_at_the_fermi_level_per_eV_per_atom": 0.15, "mean_states_per_eV_per_atom_in_ranges_from_the_fermi_level": {"−1.5 to 0 eV": 0.59, "−0.3 to 0 eV": 0.16, "0 to 0.3 eV": 0.16, "0 to 1.5 eV": 0.31}, "shares_at_the_fermi_level_percent": {"Tl 6p": 34, "Pd 4d": 31, "Tl 6s": 15, "Ag 4d": 4, "the rest": 16}, "states_at_the_fermi_level_per_eV_per_atom_of_its_element": {"Pd 4d": 0.095, "Ag 4d": 0.023, "Tl 6s": 0.091, "Tl 6p": 0.21}}, "structure": {"cell": {"a": 4.235, "c": 3.841}, "sites": [["Pd", "2e", 0, 0.5, 0.5], ["Ag", "1a", 0, 0, 0], ["Tl", "1c", 0.5, 0.5, 0]], "relaxed_in": "r²SCAN", "starting_structure": "a calculated one from the Open Quantum Materials Database"}, "ground_state": {"method": "r²SCAN", "program": "our DFT code", "energy_above_hull_meV_per_atom": 0, "magnetic_order": "none"}, "notes_on_the_results": {"notes": ["Within 1.5 eV of the Fermi level the density of states, per eV and atom and averaged over about 0.1 eV, is highest (1.73) at −1.40 eV. Within 1.5 eV of the Fermi level it is lowest (0.14) at +0.05 eV."]}, "run_times": {"this_property": ["Our DFT code, r²SCAN single point with density of states (4 atoms, 9×9×9 k-mesh, 4,352-point k-mesh for the density of states): 25 s on 4 vCPUs (Intel Xeon)."]}}